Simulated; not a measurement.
{"formula": "In6AsO12", "space_group": "R-3", "property": "band gap", "method": {"name": "HSE06, without phonons or spin–orbit coupling", "program": "dft", "known_error": "We have no test on such magnets, and in our tests on 44 magnetic insulators of 3d metals HSE06 missed the measured gap by 0.7 eV on average."}, "notes": ["HSE06 with spin–orbit coupling isn't set up here for magnets.", "Spin–orbit coupling, which is left out, may change this gap.", "The remaining notes are on the crystal's structure and ground state.", "r²SCAN can give a metal moments that are too large, or that the real one lacks, and can choose the wrong order."], "caution": "The crystal's structure or ground state is in some doubt; see the notes after the results.", "values": {"band_gap_eV": 0.45, "gap_type": "direct", "valence_top_at": "Γ", "conduction_bottom_at": "Γ", "least_direct_gap_eV": 0.45, "band_gap_with_spin_orbit_eV": null, "sizes_of_the_largest_moments_within_atomic_spheres_μB": {"O": 0.16}}, "structure": {"cell": {"a": 9.364, "c": 8.964}, "sites": [["In", "18f", 0.0423, 0.2552, 0.6486], ["As", "3a", 0, 0, 0], ["O", "18f", 0.0256, 0.2237, 0.399], ["O", "18f", 0.0357, 0.181, 0.8887]], "relaxed_in": "r²SCAN", "starting_structure": "a calculated one from the Alexandria database"}, "ground_state": {"method": "r²SCAN", "program": "dft", "energy_above_hull_meV_per_atom": 85, "band_gap_eV": 0.0, "magnetic_order": "ferromagnetic", "kind_of_order_is_decided_in_this_method": false}, "notes_on_the_results": {"notes": ["Both edges belong to the minority spin.", "The remaining notes are on the crystal's structure and ground state.", "The magnetic order is undecided, since a rougher run with opposed spins, which are slight within the atomic spheres, ended near or below parallel spins and wasn't followed up.", "The ground state's Fermi level lies about 0.1 eV below a gap of about 1.9 eV, with 1 hole between them for every 19 atoms. The crystal's carriers and moments are those of holes in its anions' p bands. A functional without exact exchange spreads such holes too far, and so can a hybrid on the same symmetric structure. A real crystal would probably trap them, on single anions or in bonds between two, and not be a magnetic metal."]}, "run_times": {"this_property": ["HSE06 single point with band energies, 2 runs (19 atoms, 81 k-points, spin-polarised): 74 s (bands at 3 k-points) and 94 s (bands at 11 k-points) on 16 vCPUs (AMD EPYC)."]}}